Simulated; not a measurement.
{"material": "amorphous La₅₆Sr₁₉Zr₁₇Ti₈ oxide", "nominal_atomic_percent": {"La": 22.13, "O": 60.47, "Sr": 7.51, "Ti": 3.16, "Zr": 6.72}, "how_its_cells_were_made": "The learned potential PET-MAD-S 1.6 cooled 6 melts of about 100 atoms (starting temperature 3400 to 4200 K) at 75 to 93 K/ps, with its pressure corrected to DFT's, to 45% of their starting temperature, and then to 300 K in a few ps. VASP, in r²SCAN+rVV10 without spin, then relaxed each glass's atoms and volume at 0 K. Springs kept the hot anions from pairing. So fast a quench leaves more disorder than a real glass has, and the composition may really crystallise or unmix.", "cell": "Number 2 of 6. One cell's values scatter about the glass's.", "atoms_in_the_cell": {"La": 22, "O": 61, "Sr": 8, "Ti": 3, "Zr": 7}, "structure": {"method": "A learned potential's quench, last relaxed in r²SCAN+rVV10 by our DFT code.", "cubic_cell_side_angstrom": 11.748, "positions_angstrom": {"La": [[6.3, 6.56, 3.29], [9.03, 9.17, 2.84], [1.05, 6.68, 7.03], [3.89, 11.35, 10.64], [4.39, 4.13, 5.46], [10.19, 3.28, 7.53], [9.45, 11.15, 11.55], [0.22, 7.44, 3.04], [0.56, 1.16, 9.9], [0.95, 10.87, 1.41], [3.54, 10.8, 7.14], [3.0, 5.45, 1.6], [10.31, 0.78, 3.79], [7.06, 8.18, 11.59], [2.97, 4.2, 9.0], [6.58, 3.07, 1.11], [9.39, 5.65, 1.46], [6.13, 11.41, 1.94], [3.26, 7.72, 4.73], [8.13, 3.66, 4.55], [0.15, 4.28, 4.29], [9.28, 6.69, 5.92]], "O": [[11.28, 5.09, 6.39], [2.01, 0.27, 5.87], [10.57, 9.76, 8.41], [10.51, 7.91, 1.47], [5.11, 11.43, 4.57], [2.44, 6.48, 9.7], [6.51, 1.94, 3.6], [6.98, 10.9, 6.45], [6.42, 5.28, 5.23], [7.9, 1.26, 0.14], [2.28, 3.0, 5.18], [3.42, 5.98, 6.62], [0.7, 0.94, 2.85], [10.12, 3.09, 3.19], [4.59, 7.21, 0.52], [4.89, 1.29, 0.72], [10.65, 1.7, 11.6], [1.78, 3.68, 10.99], [8.17, 7.6, 7.88], [2.17, 11.46, 8.92], [9.09, 6.91, 10.73], [3.38, 10.84, 1.99], [7.62, 8.15, 4.69], [11.18, 8.13, 5.49], [4.1, 2.3, 9.84], [3.96, 9.3, 9.08], [2.06, 0.92, 11.75], [2.52, 7.73, 2.39], [8.54, 4.69, 6.92], [10.37, 10.94, 2.01], [9.94, 1.3, 9.01], [7.41, 2.66, 9.21], [11.36, 7.17, 8.86], [5.3, 9.86, 0.15], [10.81, 10.97, 5.49], [2.7, 3.1, 2.04], [1.79, 9.05, 6.66], [8.27, 4.09, 11.62], [1.43, 6.23, 4.67], [0.4, 5.31, 1.7], [2.64, 9.1, 11.49], [9.96, 5.9, 3.84], [5.74, 7.18, 9.65], [11.71, 10.81, 11.03], [11.41, 2.19, 5.68], [5.25, 0.11, 8.68], [1.3, 2.68, 7.96], [5.03, 4.04, 7.91], [7.61, 10.99, 3.81], [5.16, 8.83, 3.23], [8.24, 9.6, 10.03], [4.63, 4.18, 0.34], [4.13, 5.67, 3.62], [7.46, 4.65, 2.57], [1.1, 9.58, 3.9], [8.4, 1.49, 5.57], [5.0, 8.75, 6.23], [5.63, 1.88, 6.34], [10.2, 4.04, 9.7], [7.83, 10.03, 1.14], [7.84, 7.31, 1.8]], "Sr": [[9.28, 11.42, 7.28], [6.39, 9.62, 8.47], [3.03, 0.99, 3.56], [0.32, 2.8, 1.35], [7.84, 5.23, 9.42], [11.74, 5.68, 10.7], [5.75, 6.55, 7.27], [1.01, 9.36, 9.41]], "Ti": [[1.35, 1.91, 6.28], [0.37, 9.71, 5.53], [6.65, 0.84, 5.15]], "Zr": [[5.68, 2.12, 8.46], [6.3, 9.71, 4.94], [9.56, 8.22, 9.16], [3.86, 8.98, 1.49], [3.37, 2.56, 0.2], [9.08, 2.46, 10.61], [3.88, 7.73, 10.33]]}}, "density": {"method": "The volume that VASP's r²SCAN+rVV10 gave after the learned potential's quench.", "known_error": "It was 4% from the measured density (root mean square) in 45 oxide glasses and dense films.", "g_per_cm3": 5.65}, "thermal_conductivity": {"method": "Calculated by the harmonic theory of Allen and Feldman, in r²SCAN+rVV10 without spin, by our plane-wave PAW DFT code. That relaxed the cell's atoms again at its volume, to 0.003 eV/Å, and found its force constants by perturbation theory, at 500 eV and Γ. They were interpolated to 4×4×4 wavevectors, with the long-ranged forces of the Born charges. A mode's diffusivity sums its couplings to the others by the heat flux, and we gave that sum's delta function a Gaussian's standard deviation of 0.84 meV, which is four spacings of the lower half of the modes. The modes have Bose–Einstein statistics, and the structure is frozen at every temperature. Anharmonicity, the long free paths of sound waves, any electrons' heat and a film's interfaces are left out.", "known_error": "It usually reads low, and it failed its check on films. For about 55 bulk oxide glasses at room temperature, it gave a median 0.8 of the measured value, and 0.65 to 1.1 for eight in ten. About a quarter of those were measured as diffusivities, which we multiplied by our own heat capacities. For 19 oxide and nitride films the median was 0.8 too, but that range was 0.5 to 1.6, and it predicted the changes between one laboratory's films no better than assuming none. In–Zn and In–Ga–Zn oxides read 0.45 to 0.75, and no oxide of Hf or Zr could be checked. Other temperatures are nearly unchecked, and the cold values can be much lower still, as Si₃N₄'s was at 100 K.", "at_300_k_w_per_m_k": 0.729, "along_x_y_and_z_at_300_k_w_per_m_k": [0.708, 0.775, 0.704], "by_temperature_w_per_m_k": {"100 K": 0.423, "150 K": 0.551, "200 K": 0.636, "250 K": 0.692, "300 K": 0.729, "400 K": 0.773, "500 K": 0.796, "600 K": 0.809}}, "dielectric_response": {"method": "Perturbation theory in r²SCAN+rVV10 by our DFT code, on a shifted 2×2×2 mesh, with the ions' part from the harmonic modes at Γ. One soft mode can dominate that part in a cell.", "known_error": "These weren't themselves checked against measurements. In 356 oxide cells both constants were a median 2% above those of a method in VASP, whose static constant erred by about 25% against measured oxides. That one was 1.6 to 1.8 times too high for five of nine films with much La or Zr, and only 0.4 to 0.6 of the four highest measured constants, those of Nb₂O₅, SrTa₂O₆, LaLuO₃ and a bismuth borate.", "electronic_dielectric_constant": 4.14, "static_dielectric_constant": 23.9, "mean_born_charges_e": {"La": 4.04, "O": -2.54, "Sr": 2.58, "Ti": 4.08, "Zr": 4.7}}, "run_times": ["r²SCAN+rVV10 relaxation, perturbation theory with a field and Allen–Feldman sums in our DFT code (101 atoms): 770 s on 16 vCPUs (AMD EPYC)."]}